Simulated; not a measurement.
{"formula": "C12H11BrN2O2", "space_group": "P-1", "property": "spin–orbit splittings at the band edges", "method": {"name": "r²SCAN with spin–orbit coupling", "program": "dft", "known_error": "In our tests on 11 semiconductors with no atom heavier than tellurium, r²SCAN's split-off energies were typically 5% under the measured ones (in Carrier and Wei, arXiv:cond-mat/0403409), while its gaps are usually too narrow, and its spin splittings have had only one test against measurement (Sakano et al., arXiv:1205.3005)."}, "notes": ["The bands, and so the gap, were made self-consistent with spin–orbit coupling, with no atom moved.", "The crystal has an inversion, which with time reversal keeps every level twofold, so no band's spins are split.", "Coordinates of k are in the reciprocal axes of the conventional cell.", "The remaining notes are on the crystal's structure and ground state.", "In a crystal of molecules, the gap in r²SCAN+rVV10 was typically 35 to 45% narrower than by G₀W₀ in our tests."], "structure": {"cell": {"a": 7.332, "b": 7.117, "c": 11.886, "alpha": 81.78, "beta": 88.15, "gamma": 68.72}, "sites": [["C", "2i", 0.0184, 0.2375, 0.0274], ["C", "2i", 0.0579, 0.1272, 0.1354], ["C", "2i", 0.0898, 0.9178, 0.803], ["C", "2i", 0.1035, 0.1764, 0.5106], ["C", "2i", 0.1008, 0.6937, 0.5132], ["C", "2i", 0.162, 0.0502, 0.6133], ["C", "2i", 0.1694, 0.6984, 0.0188], ["C", "2i", 0.2447, 0.1656, 0.4264], ["C", "2i", 0.2787, 0.851, 0.8495], ["C", "2i", 0.318, 0.7414, 0.958], ["C", "2i", 0.3325, 0.3463, 0.7642], ["C", "2i", 0.3329, 0.4572, 0.6465], ["H", "2i", 0.1045, 0.8786, 0.323], ["H", "2i", 0.1325, 0.2736, 0.9797], ["H", "2i", 0.2029, 0.0791, 0.1735], ["H", "2i", 0.2325, 0.2637, 0.7678], ["H", "2i", 0.2869, 0.4526, 0.8264], ["H", "2i", 0.3159, 0.9568, 0.6278], ["H", "2i", 0.3958, 0.8827, 0.8025], ["H", "2i", 0.3877, 0.3543, 0.5832], ["H", "2i", 0.4213, 0.553, 0.6419], ["H", "2i", 0.4639, 0.6905, 0.9949], ["H", "2i", 0.48, 0.238, 0.7871], ["O", "2i", 0.1308, 0.5863, 0.6171], ["O", "2i", 0.2323, 0.6857, 0.4456], ["N", "2i", 0.0394, 0.0342, 0.6954], ["N", "2i", 0.362, 0.1518, 0.3568], ["Br", "2i", 0.2232, 0.5483, 0.167]], "relaxed_in": "r²SCAN+rVV10", "starting_structure": "a measured one from the Crystallography Open Database"}, "values": {"r²SCAN_gap_without_the_coupling_eV": 2.7, "r²SCAN_gap_with_the_coupling_eV": 2.7, "valence_top_at": "near k = (0.32, 0.61, −0.04)", "conduction_bottom_at": "zone-boundary point k = (0, 0.5, 0)", "valence_spin_splitting_meV": 0, "valence_spin_splitting_coefficient_α_eV_Å": 0, "conduction_spin_splitting_meV": 0, "conduction_spin_splitting_coefficient_α_eV_Å": 0}, "ground_state": {"method": "r²SCAN+rVV10", "program": "dft", "energy_above_hull_meV_per_atom": 272, "magnetic_order": "none"}, "notes_on_the_results": {"notes": ["Without the coupling, neither edge is a threefold level that lies clear of the other bands, so no split-off energy is given.", "The remaining notes are on the crystal's structure and ground state.", "Its volume ends 8% smaller than in the measured structure from which it began. The calculation leaves out thermal and zero-point expansion."]}, "run_times": {"this_property": ["r²SCAN single point, 2 runs (56 atoms): 10 s (18 k-points) and 39 s (80 k-points) on 16 vCPUs (Intel Xeon).", "r²SCAN single point with band energies, 2 runs (56 atoms, 18 k-points): 11 s (bands at 31 k-points) and 15 s (bands at 90 k-points) on 16 vCPUs (AMD EPYC).", "r²SCAN+SOC single point with band energies (56 atoms, 18 k-points, with a search for the band edges over many further k-points): 20 s on 16 vCPUs (AMD EPYC).", "Together these used 25 vCPU-minutes."]}}